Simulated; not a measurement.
{"formula": "SrCu2Ga2Al", "space_group": "Cmcm", "property": "optical response and colour of a metal", "method": {"name": "r²SCAN", "program": "dft", "known_error": "In our tests on 21 metals, its reflectance near 633 nm missed the measured one by 4 percentage points in the median, but by 19 to 28 in copper, TiN and AuAl₂, and in an earlier test by 38 in VN."}, "notes": ["The spectrum is that of independent particles, without local fields or spin–orbit coupling. The free electrons' damping isn't calculated, but taken as 0.1 eV. The transitions between bands are smeared by 0.1 eV, and their lifetimes, which would smooth peaks and dips, are left out.", "A reflectance is a flat surface's at normal incidence, and the colour is that of its mirror reflection in daylight. They and ε are means over polarisations. The film is free-standing and has that mean ε, and the sunlight is AM1.5G. The sphere is far smaller than the wavelength, and a value for a range is a mean over photon energy.", "r²SCAN puts the filled d bands of Cu too high, so any transitions from them begin too low, in a true metal by some tenths of an eV.", "The lowest plasmon is taken as the first energy at which ε₁ rises through zero with an ε₂ under 2, or under 5 if that zero is sharp. The strongest peak of energy loss can lie far higher. Over 8 eV ε₁ often grazes zero, so the plasmon can be many eV wide, and another zero could have counted. Its energy hasn't been tested against measurement."], "values": {"unscreened_plasma_energy_of_free_electrons_eV": 3.27, "least_unscreened_plasma_energy_over_polarisations_eV": 2.42, "polarisation_of_plasmon_and_onset": "along b", "lowest_plasmon_eV": 13.37, "interband_onset_eV": null, "reflectance_percent": {"450 nm": 62, "550 nm": 59, "633 nm": 59, "650 nm": 59}, "permittivity_at_633_nm": {"ε1": 0.84, "ε2": 28}, "interband_ε2": {"0.5 eV": 46, "0.75 eV": 21, "1 eV": 32, "1.25 eV": 39, "1.5 eV": 31, "2 eV": 27, "3 eV": 17, "5 eV": 5.6}, "colour_CIELAB": {"L*": 82, "a*": 0, "b*": -2, "C*": 2}, "sunlight_absorbed_by_an_opaque_piece_percent": 40, "daylight_through_a_10_nm_film_percent": 16, "width_of_hyperbolic_range_eV": 0.0, "absorption_of_a_small_sphere_in_water_um2_per_um3": {"400 to 700 nm": 12, "700 to 1350 nm": 3.6}, "mean_interband_ε2_from_800_to_2500_nm": 31}, "structure": {"cell": {"a": 10.387, "b": 8.093, "c": 5.122}, "sites": [["Sr", "4c", 0, 0.1612, 0.25], ["Cu", "8e", 0.2963, 0, 0], ["Ga", "8g", 0.1916, 0.7767, 0.25], ["Al", "4c", 0, 0.57, 0.25]], "relaxed_in": "r²SCAN", "starting_structure": "a calculated one from the Open Quantum Materials Database"}, "ground_state": {"method": "r²SCAN", "program": "dft", "energy_above_hull_meV_per_atom": 46, "magnetic_order": "none"}, "notes_on_the_results": {"notes": ["The free electrons' plasma energy is 3.27 eV (2.4 along a, 3.6 along b and 3.6 along c). The plasmon is given for light polarised along b, where the crystal conducts best. That polarisation's ε₁ first rises through zero at 0.75 eV, but with an ε₂ of 18 that is too damped to count as a plasmon. The lowest zero that is sharp, or has little loss, is the plasmon at 13.37 eV.", "Up to 8 eV, the mean ε₂ of the transitions between bands has a local peak of 39 at 1.2 eV. For light polarised along b, the ε₂ of the transitions between bands is already over 1 at 0.3 eV, the lowest energy that is looked at, so no onset is given. A clear window, in which it stays under 1 just above the plasmon, is looked for only where the plasmon lies under 5 eV.", "At 633 nm, by axis, ε is −7.0 + 26i along a, −0.22 + 30i along b and 9.8 + 27i along c. Depending on the polarisation, it reflects 63% along a, 60% along b and 55% along c, a contrast of 9 points by the unrounded values.", "The absorption of a small sphere of it in water has no strong, clear peak between 0.5 and 5 eV, but rises to 94 μm² per μm³ by 5 eV. The sphere's plasmon needs ε₁ near −3.5 and a small ε₂.", "From 1.28 eV to 2.40 eV, ε₁ is negative for one polarisation and positive for another, and that is the widest of several such stretches. But to count as hyperbolic it has to be larger in size than ε₂ in both, and no such range is 0.05 eV wide. Within that stretch it comes nearest at 2.05 eV, where ε is −7.4 + 25i along a, −0.74 + 27i along b and 8.6 + 30i along c."]}, "run_times": {"this_property": ["r²SCAN single point with independent-particle optics (12 atoms, 288 k-points, 144-point k-mesh for the optics, 152 bands, k·p interpolation between the k-points): 2.3 min on 4 vCPUs (AMD EPYC)."]}}